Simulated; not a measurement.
{"formula": "DyCuS2", "space_group": "Pnma", "property": "dielectric response", "method": {"name": "r²SCAN perturbation theory, at 0 K", "program": "our DFT code", "known_error": "In our tests against measurements, in r²SCAN, electronic permittivities over 5, in transition metals' compounds, were typically 16% too high (12 crystals), and static ones under 20 in those compounds were 13% off (10, mostly measured at room temperature), but no tested crystal had 4f in the core without being an oxide."}, "notes": ["Our six compounds of Cu had electronic permittivities 15 to 38% too high.", "The indices and the reflectance, at normal incidence, hold well below the gap and above the vibrations, and the polarisability is by Clausius and Mossotti's relation. A single permittivity is a mean over directions, and the single index and the reflectance follow from the mean electronic permittivity. The principal indices are listed lowest first, and the birefringence is their spread.", "Tensors have x along a and y in the plane of a and b, and a Born tensor is that of the atom at its site's listed position, with a row for each direction of the field. An element's sites are numbered in the structure's order.", "The listed frequencies are harmonic, at Γ and transverse, with each degenerate set given once. Stability away from Γ wasn't calculated.", "The remaining notes are on the crystal's structure and ground state.", "Dy is calculated as trivalent, with its 4f electrons held in the core, so their moment and levels are left out. Its PAW file is pslibrary's, regenerated with an added f projector that was set by agreement with VASP.", "r²SCAN puts Cu's and Ag's filled d levels too high, so such a compound's gap is typically 0.6 to 1.1 eV too narrow, and can close."], "values": {"static_permittivity": 14.8, "electronic_permittivity": 7.21, "ionic_permittivity": 7.56, "refractive_index": 2.69, "principal_refractive_indices": [2.565, 2.741, 2.745], "birefringence": 0.18, "reflectance_below_the_gap": 0.209, "electronic_polarisability_Å3_per_formula_unit": 13.3, "static_permittivity_tensor": [[14.2, 0, 0], [0, 16.5, 0], [0, 0, 13.6]], "electronic_permittivity_tensor": [[6.58, 0, 0], [0, 7.54, 0], [0, 0, 7.51]], "born_charges_e": [{"site": "Dy", "mean": 4.19, "tensor": [[4.11, 0, 0.26], [0, 4.47, 0], [0.39, 0, 4.0]]}, {"site": "Cu", "mean": 0.62, "tensor": [[0.54, 0, -0.04], [0, 0.76, 0], [-0.03, 0, 0.56]]}, {"site": "S1", "mean": -2.47, "tensor": [[-2.61, 0, -1.09], [0, -2.51, 0], [-1.0, 0, -2.29]]}, {"site": "S2", "mean": -2.34, "tensor": [[-2.03, 0, -0.25], [0, -2.73, 0], [-0.08, 0, -2.26]]}], "infrared_active_frequencies_cm-1": [62, 69, 77, 92, 100, 124, 147, 194, 205, 214, 239, 240, 242, 251, 270, 326, 346], "permittivity_that_each_adds": [0.06, 0.05, 0.19, 0.7, 0.16, 0.07, 0.13, 2.86, 1.25, 1.2, 0.09, 0.15, 0.07, 0.07, 0.18, 0.14, 0.19], "other_optical_frequencies_cm-1": [34, 53, 63, 67, 70, 76, 78, 81, 81, 86, 92, 105, 129, 140, 199, 213, 228, 230, 233, 237, 240, 241, 241, 245, 315, 316, 323, 368], "highest_polar_longitudinal_frequency_cm-1": 369}, "structure": {"cell": {"a": 13.416, "b": 3.94, "c": 6.238}, "sites": [["Dy", "4c", 0.1342, 0.25, 0.0013], ["Cu", "4c", 0.4567, 0.25, 0.124], ["S", "4c", 0.2973, 0.25, 0.2565], ["S", "4c", 0.4607, 0.25, 0.7467]], "relaxed_in": "r²SCAN", "starting_structure": "a measured one from the Crystallography Open Database"}, "ground_state": {"method": "r²SCAN", "program": "our DFT code", "energy_above_hull_meV_per_atom": 0, "magnetic_order_without_4f_moments": "none"}, "notes_on_the_results": {"notes": ["Of the 7.56 that the ions add to the mean permittivity, 2.86 comes from the vibration at 194 cm⁻¹ (kinetic energy 79% S and 18% Dy), 1.25 from that at 205 cm⁻¹ (77% S and 16% Cu) and 1.20 from that at 214 cm⁻¹ (72% S, 17% Cu and 11% Dy). The lowest vibration that adds 0.1 or more is at 77 cm⁻¹ (80% Cu and 17% S), and adds 0.19. The polar vibrations' mean frequency, weighted by what each adds and taken over inverse squares, is 159 cm⁻¹. That leaves out those under 69 cm⁻¹, which together add only 0.06.", "The lowest optical vibration's kinetic energy is 54% Dy, 29% Cu and 18% S, and the highest one's 92% S.", "The structure's symmetry forbids piezoelectricity."]}, "run_times": {"this_property": ["Our DFT code, r²SCAN DFPT Γ-point phonons, permittivity and Born charges with their ground state (16 atoms, 48 k-points, 384-point k-mesh for the field's response in a reduced basis): 8.8 min on 16 vCPUs (AMD EPYC)."]}}